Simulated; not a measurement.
{"formula": "Ti3NbMn", "space_group": "C2/m", "property": "plasma frequency and Fermi velocity", "method": {"name": "r²SCAN", "program": "The DFT code and BoltzTraP2 26.3.1", "known_error": "In our tests on 28 metals, its plasma frequencies missed the measured ones by 13% in the median and were mostly too high, most of all in the magnets Fe and FeSn, at 1.7 and 2.6 times the measured."}, "notes": ["BoltzTraP2 interpolated the bands from 946 irreducible k-points. The sums over the Fermi surface are at 300 K, without spin–orbit coupling. The plasma frequency is Drude's, unscreened. All electrons are taken to have one mean free path λ, which isn't calculated. Correlations that make electrons heavier are left out."], "structure": {"cell": {"a": 15.655, "b": 3.02, "c": 6.842, "beta": 102.89}, "sites": [["Ti", "4i", 0.003, 0, 0.207], ["Ti", "4i", 0.1853, 0, 0.8823], ["Ti", "4i", 0.1983, 0, 0.3199], ["Nb", "4i", 0.4032, 0, 0.4548], ["Mn", "4i", 0.3989, 0, 0.9408]], "relaxed_in": "r²SCAN", "starting_structure": "a calculated one from the Alexandria database"}, "values": {"plasma_frequency_eV": 3.08, "rms_fermi_velocity_1e5_m_per_s": 2.4, "resistivity_times_mean_free_path_1e-16_ohm_m2": 13.7, "lowest_plasma_frequency_eV": 2.08, "highest_plasma_frequency_eV": 4.27, "resistivity_times_mean_free_path_along_best_axis_1e-16_ohm_m2": 7.65, "resistivity_times_mean_free_path_along_worst_axis_1e-16_ohm_m2": 25.7}, "ground_state": {"method": "r²SCAN", "program": "dft", "energy_above_hull_meV_per_atom": 42, "magnetic_order": "none"}, "notes_on_the_results": {"notes": ["The plasma frequency is 4.27 eV along b, 2.43 at 4° from the normal to the ab plane and 2.08 at 4° from a, with a root mean square of 3.08. On their own k-mesh, these sums have 1.00 states per eV and atom at the Fermi level.", "The resistivity times λ is 7.65 × 10⁻¹⁶ Ω m² along b, 20.0 at 10° from the normal to the ab plane and 25.7 at 10° from a, with a harmonic mean of 13.7."]}, "run_times": {"this_property": ["r²SCAN single point with band energies, 5 runs (10 atoms, 360 k-points): from 7 s (bands at 128 k-points) to 20 s (bands at 946 k-points) on 16 vCPUs (AMD EPYC), summing to 78 s.", "BoltzTraP2, band interpolation and Boltzmann transport, 3 runs (10 atoms): from 5 s (10 bands, 128 irreducible k-points) to 8 s (10 bands, 946 irreducible k-points) on 4 vCPUs (AMD EPYC), summing to 18 s.", "Together these used 22 vCPU-minutes."]}}